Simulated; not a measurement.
{"formula": "CuCoBr4", "space_group": "I-4", "property": "orbital make-up of the electronic states", "method": {"name": "r²SCAN+U+rVV10 (U = 2.3 eV on Co), with Löwdin's projections of the states", "program": "our DFT code", "known_error": "In our tests on eleven compounds of Cr to Ni, VASP's U, which acts on other orbitals than our DFT code's, gave the d states 1 to 9 points more of the valence edge, in one made the lowest empty state another band's, and moved the d states' centre up by up to 0.4 eV and the anion's p down by up to 0.6 in the five where those were compared, while another choice of orbitals often changes a share by 10 to 60% of itself."}, "notes": ["Our DFT code projects the states on free atoms' orbitals, made orthogonal by Löwdin's method, and our own script averages over energy, so counts and shares are approximate.", "A shell's centre is the mean energy of the middle 80% of its filled states, over all its element's atoms, and its marks are the means around their 10% and 90% points. Its count includes its share of the bonds, so a formally empty shell has one too.", "Energies are from the valence-band top, and states are counted down to −12 eV, or −17 for Br 4p. A shell may have gaps between its marks, so its centre is a mean and needn't be a level. Weight in a distant band can pull a mark far out, and the centre too.", "The U lowers the filled states of the shell that it acts on and raises the empty ones, so these figures depend on its size.", "The shares of the highest filled and the lowest empty state are means over any states that are degenerate with them. Those within 0.3 eV can differ, since a flatter band nearby can outweigh that state.", "The rest of the states lies in shells that aren't named, such as most elements' outer s, or in no orbital, as between the atoms. Most metals' empty p shells aren't projected on, so their neighbours' counts and shares take in part of that weight.", "These states are calculated without spin–orbit coupling, which would split Br 4p.", "The remaining notes are on the crystal's structure and ground state.", "r²SCAN binds monovalent Cu in halides too weakly against divalent Cu and the metal, by 0.3 to 0.5 eV for each Cu atom in our tests against measurement. So it makes the real CuCl, CuBr and CuI unstable, and halides with less Cu too stable.", "r²SCAN+U+rVV10 can choose the wrong magnetic order, or give one to a crystal that really has none."], "caution": "The crystal's structure or ground state is in some doubt; see the notes after the results.", "values": {"filled_shells": {"Cu 3d": {"electrons_per_atom": 9.4, "centre_eV": -2.09, "lower_mark_eV": -3.7, "upper_mark_eV": -0.5}, "Co 3d": {"electrons_per_atom": 7.3, "centre_eV": -3.5, "lower_mark_eV": -5.1, "upper_mark_eV": -1.2}, "Br 4p": {"electrons_per_atom": 5.5, "centre_eV": -2.04, "lower_mark_eV": -4.1, "upper_mark_eV": -0.4}}, "shares_within_0.3_eV_of_the_valence_band_top_percent": {"Br 4p": 69, "Cu 3d": 23, "Co 3d": 6, "the rest": 1}, "shares_within_0.3_eV_of_the_conduction_band_bottom_percent": {"Br 4p": 51, "Cu 3d": 45, "Co 3d": 1, "the rest": 2}, "shares_of_the_highest_filled_state_percent": {"Br 4p": 72, "Cu 3d": 24, "Co 3d": 3, "the rest": 1}, "shares_of_the_lowest_empty_state_percent": {"Br 4p": 49, "Cu 3d": 46, "Co 3d": 2, "the rest": 3}, "other_spins_edge_below_the_valence_band_top_eV": 0.14, "other_spins_edge_above_the_conduction_band_bottom_eV": 2.07, "top_and_bottom_have_opposite_spins": false}, "structure": {"cell": {"a": 6.474, "c": 8.106}, "sites": [["Cu", "2a", 0, 0, 0], ["Co", "2c", 0, 0.5, 0.25], ["Br", "8g", 0.2243, 0.2587, 0.1086]], "relaxed_in": "r²SCAN+U+rVV10 (U = 2.3 eV on Co)", "starting_structure": "a calculated one from the Open Quantum Materials Database"}, "ground_state": {"method": "r²SCAN+U+rVV10", "program": "our DFT code", "energy_above_hull_meV_per_atom": 77, "magnetic_order": "ferrimagnetic"}, "notes_on_the_results": {"notes": ["The remaining notes are on the crystal's structure and ground state.", "The crystal's relaxation moved far from the starting structure.", "The electrons with a U may settle in several states, and this is the lowest that a search found in this cell.", "The crystal has moments on Cu, which has no U, and in our tests on such compounds the gap in r²SCAN+U+rVV10 was typically a third of HSE06's."]}, "run_times": {"this_property": ["Our DFT code, r²SCAN+U+rVV10 single point with density of states (6 atoms, 7×7×7 k-mesh, 12×12×12 k-mesh for the density of states, spin-polarised): 34 s on 16 vCPUs (AMD EPYC)."]}}